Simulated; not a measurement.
{"formula": "LiEuGdSe3", "space_group": "C2/m", "property": "altermagnetism and spin splitting", "method": {"name": "r²SCAN+rVV10", "program": "dft", "known_error": "Its classing of a given order agreed with a second analysis for all 137 antiferromagnets in our tests, so it is as sure as the calculated order and structure."}, "notes": ["In the calculated order, spins are parallel out to 4.08 Å, and opposed in all of the Gd–Gd pairs at 4.19 Å and in none of the Eu–Gd pairs at 4.22 Å. The real crystal's pattern can be another.", "The remaining notes are on the crystal's structure and ground state.", "r²SCAN can make the volume of a compound of divalent Eu 5% too small."], "caution": "The crystal's structure or ground state is in some doubt; see the notes after the results.", "values": {"is_altermagnet": false, "largest_spin_moment_within_a_sphere_μB": 6.99}, "structure": {"cell": {"a": 17.634, "b": 4.083, "c": 8.52, "beta": 104.23}, "sites": [["Li", "4i", 0.0011, 0, 0.6984], ["Eu", "4i", 0.3663, 0, 0.9333], ["Gd", "4i", 0.3333, 0, 0.4079], ["Se", "2a", 0, 0, 0], ["Se", "2d", 0, 0.5, 0.5], ["Se", "4i", 0.1657, 0, 0.3515], ["Se", "4i", 0.1772, 0, 0.829]], "relaxed_in": "r²SCAN+rVV10", "starting_structure": "a calculated one from the Open Quantum Materials Database"}, "ground_state": {"method": "r²SCAN+rVV10", "program": "dft", "energy_above_hull_meV_per_atom": 11, "magnetic_order": "antiferromagnetic", "kind_of_order_is_decided_in_this_method": false}, "notes_on_the_results": {"notes": ["It isn't an altermagnet, since a translation takes one spin's atoms to the other's, which makes the two spins' bands the same at every k-point. None of the orders that were searched is one.", "The remaining notes are on the crystal's structure and ground state.", "The magnetic order is undecided, since the lowest states are too close to rank with confidence.", "r²SCAN puts europium's filled 4f states too high, which often closes a gap. In that functional the crystal's electrons nearly fill whole bands, so the real one may well be a semiconductor.", "r²SCAN+rVV10 can choose the wrong magnetic order in a metal."]}}